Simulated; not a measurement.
{"formula": "Sr2Pt3Ga4Sn", "space_group": "P-4m2", "property": "orbital make-up of the electronic states", "method": {"name": "r²SCAN, with Löwdin's projections of the states", "program": "our DFT code", "known_error": "In our tests on 61 crystals, our DFT code and VASP agreed within 0.05 eV on a centre and 1 point on a share nine times in ten, but another choice of orbitals often changes a share by 10 to 60% of itself, and typically moves a centre by 0.1 eV, or by 0.3 for an early metal's d and 0.7 for a metal's p."}, "notes": ["Our DFT code projects the states on free atoms' orbitals, made orthogonal by Löwdin's method, and our own script averages over energy, so counts and shares are approximate.", "A shell's centre is the mean energy of the middle 80% of its filled states, over all its element's atoms, and its marks are the means around their 10% and 90% points. Its count includes its share of the bonds, so a formally empty shell has one too.", "Energies are from the Fermi level, and states are counted down to −12 eV, or −17 for Ga 4s, Ga 4p, Sn 5s and Sn 5p. A shell may have gaps between its marks, so its centre is a mean and needn't be a level. Weight in a distant band can pull a mark far out, and the centre too.", "Densities of states are of both spins, and are converged to about 5%, except beside narrow peaks and in dips. Those at the Fermi level are averaged over about 0.1 eV, so beside a steep edge they take in its tail.", "The rest of the states lies in shells that aren't named, such as most elements' outer s, or in no orbital, as between the atoms. Most metals' empty p shells aren't projected on, so their neighbours' counts and shares take in part of that weight.", "The empty d shell of Sr is projected on for the shares, and not for the counts.", "The d shell of Sr is wide enough to take in part of the neighbours' states, so its weight at the Fermi level can be too high.", "These states are calculated without spin–orbit coupling, which would split Pt 5d and Sn 5p."], "values": {"filled_shells": {"Pt 5d": {"electrons_per_atom": 9.1, "centre_eV": -3.4, "lower_mark_eV": -4.9, "upper_mark_eV": -1.9}, "Ga 4s": {"electrons_per_atom": 1.3, "centre_eV": -6.57, "lower_mark_eV": -9.4, "upper_mark_eV": -1.5}, "Ga 4p": {"electrons_per_atom": 2.3, "centre_eV": -3.25, "lower_mark_eV": -7.2, "upper_mark_eV": -0.4}, "Sn 5s": {"electrons_per_atom": 1.3, "centre_eV": -7.84, "lower_mark_eV": -10.3, "upper_mark_eV": -2.1}, "Sn 5p": {"electrons_per_atom": 2.8, "centre_eV": -3.73, "lower_mark_eV": -7.7, "upper_mark_eV": -0.8}}, "states_at_the_fermi_level_per_eV_per_atom": 0.46, "mean_states_per_eV_per_atom_in_ranges_from_the_fermi_level": {"−1.5 to 0 eV": 0.43, "−0.3 to 0 eV": 0.47, "0 to 0.3 eV": 0.46, "0 to 1.5 eV": 0.37}, "shares_at_the_fermi_level_percent": {"Ga 4p": 42, "Sr 4d": 20, "Pt 5d": 19, "Sn 5p": 5, "Ga 4s": 5, "Sn 5s": 1, "the rest": 8}, "states_at_the_fermi_level_per_eV_per_atom_of_its_element": {"Sr 4d": 0.46, "Pt 5d": 0.29, "Ga 4s": 0.057, "Ga 4p": 0.49, "Sn 5s": 0.052, "Sn 5p": 0.24}}, "structure": {"cell": {"a": 4.37, "c": 10.832}, "sites": [["Sr", "2g", 0, 0.5, 0.2581], ["Pt", "1a", 0, 0, 0], ["Pt", "2g", 0, 0.5, 0.6209], ["Ga", "1c", 0.5, 0.5, 0.5], ["Ga", "1d", 0, 0, 0.5], ["Ga", "2g", 0, 0.5, 0.8521], ["Sn", "1b", 0.5, 0.5, 0]], "relaxed_in": "r²SCAN", "starting_structure": "a calculated one from the Alexandria database"}, "ground_state": {"method": "r²SCAN", "program": "our DFT code", "energy_above_hull_meV_per_atom": 38, "magnetic_order": "none"}, "notes_on_the_results": {"notes": ["Within 1.5 eV of the Fermi level the density of states, per eV and atom and averaged over about 0.1 eV, is highest (0.51) at −1.30 eV. Within 1.5 eV of the Fermi level it is lowest (0.28) at +1.25 eV."]}, "run_times": {"this_property": ["Our DFT code, r²SCAN single point with density of states, 2 runs (10 atoms, 256 k-points, 1,350-point k-mesh for the density of states): 33 s each on 16 vCPUs (AMD EPYC).", "Of these, the runs added for the analysis of the shells (methods run: r²SCAN) used 8.8 vCPU-minutes.", "Of these, the runs added for the analysis of the Fermi level (methods run: r²SCAN) used 8.8 vCPU-minutes.", "A calculation may also rest on runs that weren't added for it."]}}